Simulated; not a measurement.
{"formula": "Sr3Ga3TaSi2O14", "space_group": "P321", "property": "the electronic and static permittivities, Born charges and optical vibrations at Γ", "method": {"name": "the dielectric response, starting from the crystal as relaxed in PBE", "program": "our DFT code", "run_in": "PBE", "as_run": ["Our DFT code calculated the response to a field and the vibrations at Γ by perturbation theory in PBE, for the relaxed crystal."], "by_quantity": ["birefringence: PBE, of the electrons alone, at long wavelengths; in size", "refractive index: PBE, of the electrons alone, at long wavelengths"], "in_general": "Perturbation theory gives the electronic permittivity and, except in most magnets, the Born charges. Where it can't take the ground state's functional, another stands in. Harmonic vibrations give the ions' part. Against measurements, r²SCAN's electronic permittivity was typically 5% off (HSE06's 2%), at worst 31% high or 66% low, and the top frequency 3%. Across 120 crystals, r²SCAN's static permittivity was typically 4% off below 20, and 21% above. Our DFT code gives the electrons' response and force constants. A repeat uses VASP. Our own scripts take slopes where runs give only forces or Berry phases, impose symmetry and sum rules, find the modes, and apply Gonze and Lee's formulas."}, "notes": ["Our DFT code calculated the response to a field and the vibrations at Γ by perturbation theory in PBE, for the relaxed crystal."], "structure": {"cell": {"a": 8.407, "c": 5.125}, "sites": [["Sr", "3e", 0.426, 0, 0], ["Ga", "3f", 0.7442, 0, 0.5], ["Ta", "1a", 0, 0, 0], ["Si", "2d", "1/3", "2/3", 0.5356], ["O", "2d", "1/3", "2/3", 0.2217], ["O", "6g", 0.0959, 0.2215, 0.2298], ["O", "6g", 0.1655, 0.6892, 0.6707]], "relaxed_in": "PBE", "starting_structure": "a measured one from the Crystallography Open Database"}, "values": {"electronic_permittivity": 3.44, "static_permittivity": 15.2, "refractive_index": 1.853, "birefringence": 0.068, "lowest_optical_vibration_at_Γ_in_cm⁻¹": 55, "highest_vibration_at_Γ_without_the_longitudinal_shift_in_cm⁻¹": 961, "highest_vibration_at_Γ_with_the_longitudinal_shift_in_cm⁻¹": 993}, "notes_on_the_results": {"notes": ["Electronic permittivity ε∞, with the ions held: 3.35 in the plane of a and b and 3.61 along c, with a mean of 3.44. Well below the gap and above the vibrations, the mean gives a refractive index of 1.853, and the birefringence is 0.068, with the higher index for a field along c.", "Born charges in e, as means over directions, with their range over an element's sites: Sr +2.55, Ga +3.00, Ta +5.96, Si +3.09, O −2.22 to −1.81.", "Static permittivity, with the ions free and the cell held: 13.2 in the plane of a and b and 19.2 along c, with a mean of 15.2. Of the 11.7 that the ions add to the mean, 2.32 comes from the vibration at 55 cm⁻¹ (kinetic energy 71% O and 21% Sr), 2.25 from that at 170 cm⁻¹ (53% O, 23% Ga and 19% Sr) and 1.00 from that at 84 cm⁻¹ (82% Sr and 12% Ta). The polar vibrations' mean frequency, weighted by what each adds and taken over inverse squares, is 100 cm⁻¹.", "Optical vibrations at Γ, without the longitudinal shift, run from 55 to 961 cm⁻¹, and number 66. The lowest one's kinetic energy is 71% O and 21% Sr, and the highest one's 56% O and 44% Si. With the field that a long polar wave brings, the highest frequency in any direction is 993 cm⁻¹."]}, "run_times": {"this_calculation": ["Our DFT code, PBE DFPT Γ-point phonons, permittivity and Born charges with their ground state (23 atoms, 36 k-points, 6×6×6 k-mesh for the field's response in a reduced basis): 5.5 min on 16 vCPUs (Intel Xeon)."]}}